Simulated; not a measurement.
{"step": "Si–H → H in one of that atom's back bonds", "site": "a dangling bond on Si, backed by two O and one Si", "place": "0.9 Å into the amorphous SiO₂ from interface 1, Si(001) under SiO₂", "stack": "SiO₂ on Si(001) (model 2)", "series": ["H that leaves one passivated site, to end in a back bond (at H134, a dangling bond on Si, backed by two O and one Si) in a stack of SiO₂ on Si(001) (model 2), by the charge", "the step X–H → H in one of that atom's back bonds (X is the site's own atom), at the dangling bonds in a stack of SiO₂ on Si(001) (model 2)"], "model": "The clean cell has 257 atoms and is 12.2 × 12.2 Å in the plane. It repeats 18 Å of Si and 12 Å of amorphous SiO₂, with no vacuum. In the plane the Si has r²SCAN's lattice constant (a = 5.444 Å). The film is one small, fully bonded network of about 2.2 g/cm³, which stands in for the glass. The channel's atoms with one, two and three bonds to O number 5, 4 and 3 at interface 1, and 3, 4 and 5 at interface 2. The cell is one of 48 networks that were annealed by switching bonds under a model of springs, with six H atoms on chosen sorts of site. The learned potential PET-MAD relaxed the lowest, and r²SCAN chose among eight for a low energy, a clean gap, a small field in the channel and a usual density. The cell was aged until 47 anneals and pushes with PET-MAD proposed nothing that r²SCAN put 0.01 eV lower. r²SCAN then relaxed its atoms and its period. A real interface has many local structures, and this is only one.", "method": "Plane-wave PAW DFT in our DFT code, with waves that fade out about a cutoff of 510 eV and end at 561, the one k-point (¼, ¼, ¼) and 0.01 eV of Gaussian smearing. A model of springs sketched routes for this step, with its possible partners and the sides from which they meet. PET-MAD and another learned potential followed those, and proposed 2 routes. The meta-GGA r²SCAN took a single point at each one's top, and relaxed the ends of each, with all atoms free in a fixed lattice. It ran a climbing-image nudged elastic band of five inner images on 1 of them. The screened hybrid HSE06 then relaxed that route's ends and band again. The values in the double range-separated hybrid HISS are single points on HSE06's structures. The values in the GGA RPBE are single points on r²SCAN's structures. The periodic images of each stage's fitted dipole are removed by this study's own model of layered dielectrics. Every functional's start, top and end were solved with a search for lower electronic states. This is one step at one site of one model, and another mechanism can be lower. The energies have no vibrations, tunnelling or temperature.", "known_errors": "Against 10 measured activation energies of H₂'s reaction with dangling bonds and of the H's loss, with zero-point terms, HSE06 was 0.35 eV off on average (16% of their size). That missed our marks, but beat predicting no change between like cases. The others' mean misses were: HISS 0.36 eV (17%), r²SCAN 0.39 eV (18%). At the Si and Ge of a channel, its barriers counted from H₂ in the gas were on average 0.33 eV too low (21%), and its energies to free an H atom 0.48 eV too high (18%). Some of the measured barriers count from H₂ dissolved in the oxide, which could move that first error by 0.1 eV (6%) either way. Those are all in Si, SiGe, SiC or SiO₂, and no other material's, passivant's or step's energy was checked. In 162 cases drawn at random, a wider search from another seed found a top over 0.1 eV lower in r²SCAN for 11, by up to 1.05 eV (65% of its barrier). In 124 cases, VASP's r²SCAN barrier on the same structures differed by 0.01 eV on average (0.9%).", "notes": ["In HSE06 and r²SCAN H258 ends on Si126 alone, and not midway in a bond.", "In HISS the top is lower with more unpaired spins than the path had, and has that state's energy, without a relaxation of its own."], "conventions": "The reaction energy is the end's less the start's. Each is this route's own local minimum, with the reactants or the products side by side, and their lowest form can lie well under it. Atoms keep their numbers in the clean stack, but for added ones and the site's own H, which follow those, and z runs across the layers. Each near atom is given in one periodic image, so a bond may cross the cell's edge. An IAO charge is an atom's charge in our DFT code's intrinsic atomic orbitals.", "bonds_in_HSE06": {"broken": ["Si126–Si133", "Si133–H258"], "formed": ["Si126–H258"]}, "barrier_eV": {"HSE06": 2.52, "HISS": 2.69, "r²SCAN": 2.43, "RPBE": 2.38}, "reverse_barrier_eV": {"HSE06": 1.29, "HISS": 1.41, "r²SCAN": 1.14, "RPBE": 1.12}, "reaction_energy_eV": {"HSE06": 1.23, "HISS": 1.29, "r²SCAN": 1.29, "RPBE": 1.25}, "agreement_of_the_functionals": {"spread_of_the_barrier": "0.31 eV, or 12% of HSE06's barrier", "all_give_the_reaction_energy_one_sign": true}, "paths": {"HSE06": {"distance_along_it_angstrom": [0.0, 0.99, 1.17, 1.9, 2.75, 3.55, 4.04], "uncorrected_energy_eV": [0.0, 0.56, 0.9, 2.52, 1.65, 1.27, 1.23], "lengths_angstrom": {"Si126–Si133": [2.45, 2.6, 2.7, 3.23, 3.5, 3.65, 3.58], "Si126–H258": [3.13, 2.69, 2.58, 2.16, 1.59, 1.5, 1.5], "Si133–H258": [1.48, 1.45, 1.44, 1.48, 1.91, 2.37, 2.5]}}, "r²SCAN": {"distance_along_it_angstrom": [0.0, 0.61, 1.3, 1.93, 2.64, 3.34, 4.03], "uncorrected_energy_eV": [0.0, 0.1, 1.04, 2.43, 1.8, 1.38, 1.29], "lengths_angstrom": {"Si126–Si133": [2.45, 2.49, 2.76, 3.22, 3.42, 3.53, 3.56], "Si126–H258": [3.13, 3.0, 2.57, 2.19, 1.69, 1.53, 1.5], "Si133–H258": [1.48, 1.47, 1.44, 1.48, 1.76, 2.11, 2.47]}}}, "hydrogen's_vibrations_in_r²SCAN": {"moving_atoms_with_all_others_held": ["H258"], "harmonic_modes_per_cm": {"start": [806, 840, 2182], "top": ["791i", 779, 2176], "end": [608, 620, 2088]}, "zero_point_energy_to_add_eV": {"barrier": {"H": -0.054, "D": -0.038}, "reverse_barrier": {"H": -0.022, "D": -0.016}, "reaction_energy": {"H": -0.032, "D": -0.022}}}, "rates": {"about": "Estimates as (kT/h) exp(−barrier/kT), with any zero-point term above, and with no entropy or tunnelling. They are for atoms that already lie as at that end, so the supply of a reactant isn't in them. A barrier under 0.15 eV has none, nor has a path with no top between its ends, or an end that is held or that lies over a dip. The isotope ratio is from the harmonic partition functions of the modes above. An error of 0.1 eV is a factor of 18 at 125 °C, and of 6 at 400 °C.", "forward at 125 °C": {"log10_per_second": {"HSE06": -18.3, "HISS": -20.4, "r²SCAN": -17.2, "RPBE": -16.5}, "spread_in_decades": 3.9, "rate_over_that_with_D_for_every_moving_H": 1.7}, "forward at 400 °C": {"log10_per_second": {"HSE06": -5.3, "HISS": -6.6, "r²SCAN": -4.6, "RPBE": -4.3}, "spread_in_decades": 2.3, "rate_over_that_with_D_for_every_moving_H": 1.5}, "reverse at 125 °C": {"log10_per_second": {"HSE06": -3.1, "HISS": -4.7, "r²SCAN": -1.2, "RPBE": -1.0}, "spread_in_decades": 3.7, "rate_over_that_with_D_for_every_moving_H": 1.4}, "reverse at 400 °C": {"log10_per_second": {"HSE06": 3.7, "HISS": 2.8, "r²SCAN": 4.8, "RPBE": 4.9}, "spread_in_decades": 2.1, "rate_over_that_with_D_for_every_moving_H": 1.4}}, "electrons_in_HSE06": {"gap of Si, eV": 1.13, "start": {"iao_charges": {"H258": -0.16, "Si133": 1.17, "Si126": -0.2}}, "top": {"iao_charges": {"H258": -0.04, "Si133": 1.22, "Si126": -0.28}, "localised orbitals over the valence edge of Si": [{"eV": -0.2, "spin": "both", "filling": 1.0, "largest_shares": {"Si126": 0.23, "Si133": 0.14, "H258": 0.1, "Si116": 0.04}}]}, "end": {"iao_charges": {"H258": -0.08, "Si133": 0.92, "Si126": 0.01}}}, "ends_in_HSE06": {"start": [{"atom": "H258", "bonds_angstrom": {"Si133": 1.48}}, {"atom": "Si133", "bonds_angstrom": {"H258": 1.48, "O234": 1.637, "O215": 1.645, "Si126": 2.449}, "bond_angles_degrees": [102.8, 105.2, 106.6, 109.3, 115.0, 116.7]}, {"atom": "Si126", "bonds_angstrom": {"Si146": 2.331, "Si116": 2.398, "Si133": 2.449, "Si117": 2.449}, "bond_angles_degrees": [92.8, 104.4, 106.7, 106.9, 120.5, 121.8]}], "end": [{"atom": "H258", "bonds_angstrom": {"Si126": 1.496}}, {"atom": "Si133", "bonds_angstrom": {"O234": 1.652, "O215": 1.656}, "bond_angles_degrees": [102.2]}, {"atom": "Si126", "bonds_angstrom": {"H258": 1.496, "Si146": 2.327, "Si116": 2.361, "Si117": 2.391}, "bond_angles_degrees": [105.2, 106.1, 107.6, 110.8, 112.2, 114.7]}]}, "near_atoms_in_HSE06_angstrom": {"start": {"H258": [-0.01, -0.26, 1.11], "Si133": [0.21, -1.08, -0.1], "Si126": [-0.33, 0.48, -1.91], "O244": [-0.01, 2.22, 0.8], "Si146": [-1.06, 2.13, -0.44], "O234": [-0.81, -2.34, 0.05], "O215": [1.76, -1.62, -0.03], "O211": [2.86, 0.68, -0.3], "O220": [-2.54, 1.89, 0.18], "Si153": [3.18, -0.84, 0.09], "Si140": [1.05, 3.15, 1.57], "Si9": [-1.69, -3.12, 1.19], "Si117": [1.41, 1.5, -3.3], "O243": [-3.0, -2.23, 1.54], "O209": [-1.07, 3.54, -1.21], "Si116": [-2.21, 0.08, -3.34], "O256": [0.8, -2.83, -3.04], "H141": [0.87, 3.02, 3.02], "O246": [-0.76, -3.5, 2.47], "Si120": [2.33, -2.38, -3.6], "Si115": [-0.71, -3.28, -3.66], "Si107": [2.06, -0.32, -4.76], "Si105": [-1.55, -1.52, -4.95]}, "top, those over 0.1 Å from the start": {"H258": [0.0, 0.0, 0.0], "Si133": [0.43, -1.36, 0.41], "Si126": [-0.36, 0.6, -2.04], "Si146": [-1.11, 2.18, -0.51], "O234": [-0.62, -2.55, 0.27], "O215": [1.97, -1.79, 0.2], "Si153": [3.32, -0.85, 0.15], "Si9": [-1.7, -3.26, 1.29], "Si117": [1.38, 1.57, -3.36], "O209": [-1.2, 3.68, -1.08], "O246": [-0.84, -3.67, 2.61]}, "end, those over 0.1 Å from the start": {"H258": [0.13, -0.59, -1.59], "Si133": [0.32, -1.14, 0.84], "Si126": [-0.39, 0.7, -2.15], "O234": [-0.61, -2.44, 0.43], "O215": [1.84, -1.65, 0.4], "Si153": [3.23, -0.84, 0.21], "Si9": [-1.7, -3.24, 1.34], "Si117": [1.43, 1.61, -3.41], "Si116": [-2.29, 0.15, -3.43], "O246": [-0.9, -3.74, 2.66]}}, "run_times": ["r²SCAN relaxation in our DFT code (257 atoms): 65 s on 16 vCPUs (AMD EPYC).", "r²SCAN single point with a search for lower states in our DFT code, 4 runs (257 atoms): 112 to 606 s each on 16 vCPUs (AMD EPYC).", "sketches of the reaction's routes from a model of springs: 6 s on 2 vCPUs (AMD EPYC).", "searches for saddles and their ends with a learned potential, and not DFT (257 atoms): 19 s on one shared H100.", "r²SCAN single point in our DFT code, 2 runs (257 atoms): 34 to 36 s each on 16 vCPUs (AMD EPYC).", "r²SCAN relaxation of a reaction's end in our DFT code, 4 runs (257 atoms): 71 to 95 s each on 16 vCPUs (AMD EPYC, Intel Xeon).", "search of the reaction's routes with the learned potential PET-MAD (257 atoms): 599 s on 16 vCPUs (AMD EPYC).", "r²SCAN elastic band in our DFT code (257 atoms): 572 s on 16 vCPUs (AMD EPYC).", "HSE06 relaxation in our DFT code (257 atoms): 22 s on one H200.", "HSE06 single point with a search for lower states in our DFT code (257 atoms): 37 s on one H200.", "HSE06 relaxation of a reaction's end in our DFT code, 2 runs (257 atoms): 260 to 402 s each on 16 vCPUs (AMD EPYC).", "HSE06 elastic band in our DFT code (257 atoms): 4,127 s on 32 vCPUs (AMD EPYC 9755).", "HSE06 single point with a search for lower states in our DFT code (257 atoms): 34 s on one H100.", "HSE06 single point with a search for lower states in our DFT code, 2 runs (257 atoms): 742 to 1,010 s each on 32 vCPUs (Intel Xeon).", "HISS single point with a search for lower states in our DFT code (257 atoms): 51 s on one H100.", "HISS single point with a search for lower states in our DFT code (257 atoms): 46 s on one H200.", "HISS single point with a search for lower states in our DFT code, 2 runs (257 atoms): 888 to 7,432 s each on 32 vCPUs (Intel Xeon).", "RPBE single point with a search for lower states in our DFT code, 4 runs (257 atoms): 79 to 224 s each on 16 vCPUs (AMD EPYC, Intel Xeon).", "r²SCAN displacements of hydrogen in our DFT code, 3 runs (257 atoms): 143 to 267 s each on 16 vCPUs (AMD EPYC, Intel Xeon)."]}